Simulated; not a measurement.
{"formula": "PtIn6Ge2O9", "space_group": "Fm-3m", "property": "Raman spectrum", "method": {"name": "harmonic modes at Γ, from force constants, Born charges and Raman tensors by perturbation theory in r²SCAN, with Placzek's formula for a powder's areas at 532 nm and 300 K, off resonance", "program": "The DFT code, with our own scripts for the modes, their symmetries and their areas", "known_error": "In our tests on 40 insulators, half of 110 measured Raman lines were met within 1.4%, and nine in ten within 7%; the line of largest area was the one that is measured strongest in 8 of 10 crystals (whose spectra we took from memory), and no efficiency was set against a measured one."}, "notes": ["Strongest means of largest area. Widths aren't calculated, and a narrow line may stand taller.", "Only a few kinds of bond are examined in naming a mode's motion, so it may also stretch others.", "The values leave out spin–orbit coupling.", "The remaining notes are on the crystal's structure and ground state.", "The gap of an oxide of Zn, Cd, In or tetravalent Sn in r²SCAN is often half the real one."], "caution": "Some of these results are doubtful; see the notes after them.", "structure": {"cell": {"a": 10.1}, "sites": [["Pt", "4a", 0, 0, 0], ["In", "24e", 0.2615, 0, 0], ["Ge", "8c", 0.25, 0.25, 0.25], ["O", "4b", 0.5, 0.5, 0.5], ["O", "32f", 0.3504, 0.3504, 0.3504]], "relaxed_in": "r²SCAN", "starting_structure": "a measured one from the Crystallography Open Database"}, "values": {"lines_allowed_by_symmetry": 8, "strongest_line_cm-1": 238, "strongest_line_percent_of_area": 27, "strongest_line_efficiency_1e-9_per_cm_per_sr": 340, "total_efficiency_1e-9_per_cm_per_sr": 1300, "lines": [{"frequency_cm-1": 134, "symmetry": "T2g", "area_percent_of_strongest": 60, "kinetic_energy_and_motion": "In 73%, Ge 22%"}, {"frequency_cm-1": 142, "symmetry": "Eg", "area_percent_of_strongest": 65, "kinetic_energy_and_motion": "In 98%"}, {"frequency_cm-1": 220, "symmetry": "T2g", "area_percent_of_strongest": 35, "kinetic_energy_and_motion": "Ge 48%, O 27%, In 25%; shifts GeO₄ groups"}, {"frequency_cm-1": 238, "symmetry": "A1g", "area_percent_of_strongest": 100, "kinetic_energy_and_motion": "In 100%"}, {"frequency_cm-1": 395, "symmetry": "T2g", "area_percent_of_strongest": 18, "kinetic_energy_and_motion": "O 84%; bends GeO₄ groups"}, {"frequency_cm-1": 403, "symmetry": "Eg", "area_percent_of_strongest": 39, "kinetic_energy_and_motion": "O 98%; bends GeO₄ groups"}, {"frequency_cm-1": 717, "symmetry": "T2g", "area_percent_of_strongest": 5, "kinetic_energy_and_motion": "O 84%, Ge 16%; stretches Ge–O antisymmetrically"}, {"frequency_cm-1": 772, "symmetry": "A1g", "area_percent_of_strongest": 44, "kinetic_energy_and_motion": "O 100%; stretches Ge–O symmetrically"}], "optical_modes_by_where_symmetry_allows_them": {"Raman": "2A1g + 2Eg + 4T2g", "infrared": "6T1u", "neither Raman nor infrared": "A2u + Eu + 2T1g + 2T2u"}, "mean_electronic_permittivity": 6.33}, "ground_state": {"method": "r²SCAN", "program": "dft", "energy_above_hull_meV_per_atom": 0, "magnetic_order": "none"}, "notes_on_the_results": {"notes": ["The line at 142 cm⁻¹ is 65% as strong as the strongest, so the calculation's error could make them change places.", "In the vibration at 238 cm⁻¹, with the largest move of an atom taken as 0.1 Å, the first-order changes of length include +0.04 to +0.10 Å for In–O (2.32 to 2.41 Å long, and changing most at 2.41) and −0.10 Å for Pt–In (2.64 Å long).", "With a least direct gap of only 2.15 eV in r²SCAN, the Raman strengths are rough, and in our test a gap of 1.2 eV gave ZnO the wrong strongest line. They grow fast as a gap narrows, so any error in the gap shows in them, and a laser of 2.33 eV that is near the real gap, or above it, gives other strengths, by resonance.", "A separate calculation of its harmonic spectrum, by frozen waves, found no imaginary mode at its own wavevectors."]}, "run_times": {"this_property": ["r²SCAN DFPT Γ-point phonons, permittivity and Born charges with their ground state (18 atoms, 4×4×4 k-mesh, further k-points of its own for the field's response): 40 s on 16 vCPUs (AMD EPYC).", "r²SCAN DFPT Raman tensors and χ⁽²⁾ with their ground state (18 atoms, 4×4×4 k-mesh, further k-points of its own for the field's response): 63 s on 16 vCPUs (AMD EPYC).", "Together these used 27 vCPU-minutes."]}}